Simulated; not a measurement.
{"title": "Dissociative adsorption, on bare β-Si₃N₄(0001): Hf(NEtMe)₄ dissociates at its bond to NEtMe", "sort": "dissociative adsorption", "process": "Steps of this sort occur in chemical vapour and atomic layer deposition. These molecules and this surface are one of many combinations that were calculated for comparison, and need not be a working process.", "equation": "Hf(NEtMe)₄ → Hf(NEtMe)₃* + NEtMe*", "notation": "A star marks what is bound to the surface. NEtMe is ethylmethylamido.", "surface": "bare β-Si₃N₄(0001)", "molecules": ["Hf(NEtMe)₄, tetrakis(ethylmethylamido)hafnium (TEMAH)"], "series": [{"series": "on several surfaces: Hf(NEtMe)₄ dissociates at its bond to NEtMe", "what_changes": "the surface", "here": "bare β-Si₃N₄(0001)"}, {"series": "on bare β-Si₃N₄(0001): HfL₄ dissociates at its bond to L", "what_changes": "the ligand L", "here": "NEtMe"}], "method": {"slab": "The slab was cut from the bulk crystal, with five atomic planes. Its lowest layers are held at the bulk's places, and their cut bonds are capped with H. Its top was annealed with the learned potential PET-MAD-S 1.6, and r²SCAN+rVV10 then chose among several forms. The cell has r²SCAN+rVV10's own lattice constants. This is the cleaved face, whose threefold Si and twofold N atoms have states in the gap. The crystal's own narrow channels run straight through the slab, to its held back. For this record DFT relaxed all but the 60 held atoms of the slab's 123 (Si₄₅N₆₀H₁₈), in a periodic cell of 13.16 by 13.16 Å at 120° (1.50 nm²) that is 27.5 Å high.", "dft": "Plane-wave PAW DFT in our DFT code, with a cutoff of 510 eV (around which the plane waves fade out), the Γ point alone, Gaussian smearing of 0.01 eV and a dipole correction. Each gas is one molecule in a box, at the same cutoff. Structures were converged on r²SCAN+rVV10's own forces, to 0.03 eV/Å unless a doubt says otherwise, by our optimiser, in which a learned potential only chooses the next point. Each energy is then a single point with a search for lower electronic states, magnetic ones included. The values in HSE06-D3(BJ), rev-vdW-DF2, RPBE and ωB97M-V are such single points on r²SCAN+rVV10's structures, and not those methods' own minima or saddles. RPBE has no dispersion term, so can put a state that dispersion binds, as it does a large adsorbed molecule, far too high.", "search": "Paths were searched with the potential PET-MAD (PET-MAD-S 1.6, learned from r²SCAN without spin), with D3(BJ) added. From 12 choices of reacting atoms it relaxed 224 poses with the bonds half made, tried to climb from 44 of them to saddles, and drove the bonds from 52 other starts, and found 1 path. The choices were of these sorts: with the molecule's Hf brought to an N atom bonded to two Si, and its N to a Si atom bonded to three N, across the bond between those; with the molecule's Hf brought to an N atom bonded to two Si, and its N to a Si atom bonded to three N; with the molecule's Hf brought to an N atom bonded to three Si, and its N to a Si atom bonded to three N, across the bond between those; with the molecule's Hf brought to an N atom bonded to three Si, and its N to a Si atom bonded to three N. A second learned potential made 180 further searches for saddles and relaxed 200 poses of the adsorbed gas. The path that is given began as the second potential's proposal. 4 of the lowest paths were then tried in DFT. The record gives one that runs downhill from the gas if there is one, and otherwise the lowest, preferring those without side reactions. Each saddle has a negative curvature in DFT, and was followed down on both sides. A lower path, or another reaction altogether, may exist. Any barrier between the gas and the path's start wasn't searched for in DFT.", "zero_point_terms": "They are harmonic, from the vibrations of 18 atoms at and around the reacting bonds, with all the others held. Each is for r²SCAN+rVV10's own states, and needn't suit a method whose value is between others. None is given for a value whose free molecule isn't wholly among those atoms. ", "warnings": "The optimiser's points go through the program's interface for dynamics, which can warn of a trajectory's energy whenever the search jumps to an unrelated structure. A real change of electronic state at a given structure shows against its single point, and is then listed as a doubt."}, "known_errors": ["This sort of step missed our check against measurements. Against 2 measured activation energies of water's and methanol's sticking on Si(001), with zero-point terms added, r²SCAN+rVV10 was off by 0.45 eV on average (123% of their mean size), and too low in each. On the same structures the error was 0.27 eV (74%) in HSE06-D3(BJ), 0.33 eV (92%) in rev-vdW-DF2, 0.15 eV (40%) in RPBE. An apparent activation energy of sticking is only a rough measure of the saddle's energy from the gas. No precursor was checked.", "In 97 random steps of this kind, searched with one potential, a second search with twice the tries found a path more than 0.1 eV lower, or one with no barrier, in 16, where barriers averaged 0.9 eV. Three slower ones hadn't ended, and neither search can find a mechanism that wasn't among its routes.", "On our structures, mostly of non-metals, VASP's single points repeated 133 of r²SCAN+rVV10's barriers to 0.008 eV on average (1% of their mean size), and 159 reaction energies to 0.012 eV (1%). A finer k-mesh moved such values by under 0.01 eV on average (under 1%), and by 0.17 eV at most.", "Energies are electronic ones, extrapolated to no smearing, with no zero-point, thermal or entropy terms and no spin–orbit coupling. They hold for this slab and coverage, and the slab's size wasn't varied for this case."], "doubts": ["Some of these results are doubtful; see the notes after them."], "reacting_bonds": {"site_and_mechanism": "with the molecule's Hf brought to an N atom bonded to three Si, and its N to a Si atom bonded to three N, across the bond between those", "bonds_to_form": ["Hf124–N96", "N127–Si87"], "bonds_to_break": ["Hf124–N127"], "bonds_free_to_break_or_stay": ["N96–Si87"]}, "outcome": "One saddle was found on the path.", "values": [{"quantity": "barrier", "definition": "The energy of the saddle less that of the path's start.", "eV": {"r²SCAN+rVV10": 1.11, "HSE06-D3(BJ)": 1.09, "rev-vdW-DF2": 1.07, "RPBE": 1.14, "ωB97M-V": 1.1}, "agreement": "The slab's 4 methods with dispersion span 0.04 eV, or 4% of r²SCAN+rVV10's value.", "zero_point_term_to_add_eV": {"r²SCAN+rVV10": -0.03}}, {"quantity": "saddle's energy from the gas", "definition": "The energy of the saddle less that of the reactants apart. It's negative where the saddle lies below the gas's level.", "eV": {"r²SCAN+rVV10": -5.0, "HSE06-D3(BJ)": -5.43, "rev-vdW-DF2": -4.4, "RPBE": -0.94, "ωB97M-V": -5.31}, "agreement": "The slab's 4 methods with dispersion agree on the sign, and span 1.03 eV, or 21% of r²SCAN+rVV10's value. RPBE, without dispersion, has the same sign as r²SCAN+rVV10."}, {"quantity": "reverse barrier, with further reactions", "definition": "The energy of the saddle less that of the path's end. It isn't that of the equation as written, since other bonds have changed too (in the path's end, Si93–N103 parted).", "eV": {"r²SCAN+rVV10": 0.98, "HSE06-D3(BJ)": 1.05, "rev-vdW-DF2": 0.99, "RPBE": 0.89, "ωB97M-V": 0.98}, "agreement": "The slab's 4 methods with dispersion span 0.07 eV, or 7% of r²SCAN+rVV10's value.", "zero_point_term_to_add_eV": {"r²SCAN+rVV10": -0.02}}, {"quantity": "adsorption energy", "definition": "The energy of the path's start less that of the reactants apart. It's negative where the gas binds. In that state Si87–N127 formed already, though none of the step's bonds has parted. Only places near the reacting sites were searched.", "eV": {"r²SCAN+rVV10": -6.11, "HSE06-D3(BJ)": -6.52, "rev-vdW-DF2": -5.48, "RPBE": -2.09, "ωB97M-V": -6.4}, "agreement": "The slab's 4 methods with dispersion agree on the sign, and span 1.04 eV, or 17% of r²SCAN+rVV10's value. RPBE, without dispersion, has the same sign as r²SCAN+rVV10."}, {"quantity": "reaction energy, with further reactions", "definition": "The energy of the path's end less that of the reactants apart. It's negative where the step releases energy. The product is the minimum in which this path ends, and may not be the lowest. It isn't that of the equation as written, since other bonds have changed too (in the path's end, Si93–N103 parted).", "eV": {"r²SCAN+rVV10": -5.98, "HSE06-D3(BJ)": -6.48, "rev-vdW-DF2": -5.39, "RPBE": -1.84, "ωB97M-V": -6.28}, "agreement": "The slab's 4 methods with dispersion agree on the sign, and span 1.09 eV, or 18% of r²SCAN+rVV10's value. RPBE, without dispersion, has the same sign as r²SCAN+rVV10."}, {"quantity": "reaction energy to the lowest product found", "definition": "The same equation's energy, to the lowest product found, which DFT relaxed from a like state that this or another case had reached on the same face. This case's series take this value. Its route or site, before it relaxed: with Hf on three N atoms of the face and each of its three ligands bridging to Si, as Sn is in a like step. In it N127 is bonded to C126, C128 and Si92; N139 is bonded to C140, C138, Si89 and Hf124; N151 is bonded to C152, C150, Si85 and Hf124; N163 is bonded to C164, C162, Si93 and Hf124.", "eV": {"r²SCAN+rVV10": -10.54, "HSE06-D3(BJ)": -11.21, "rev-vdW-DF2": -9.7, "RPBE": -5.85, "ωB97M-V": -11.23}, "agreement": "The slab's 4 methods with dispersion agree on the sign, and span 1.53 eV, or 15% of r²SCAN+rVV10's value. RPBE, without dispersion, has the same sign as r²SCAN+rVV10."}], "rate_constants": {"about": "log₁₀ of rates in s⁻¹ over one saddle at one site, by harmonic transition-state theory. Each takes its method's energies, and r²SCAN+rVV10's quantum vibrations of the atoms that the zero-point terms cover, with those under 50 cm⁻¹ raised to that. The spread is that of the methods with dispersion. It isn't the whole error, since tunnelling, other paths, anharmonic motion and the other atoms' entropy are left out. None is given where a barrier is too low for the theory, or from a molecule that the method binds by under 3kT. They haven't been checked against measurements, and aren't rates of growth or etching.", "tables": [{"of": "From the path's start over the saddle. The molecule can desorb instead, so this doesn't rank gases by how readily they react.", "rates": [{"celsius": 100, "log10_per_second": {"r²SCAN+rVV10": -1.9, "HSE06-D3(BJ)": -1.7, "rev-vdW-DF2": -1.5, "RPBE": -2.4, "ωB97M-V": -1.8}, "spread_in_decades": 0.4}, {"celsius": 200, "log10_per_second": {"r²SCAN+rVV10": 1.2, "HSE06-D3(BJ)": 1.4, "rev-vdW-DF2": 1.6, "RPBE": 0.9, "ωB97M-V": 1.4}, "spread_in_decades": 0.4}, {"celsius": 300, "log10_per_second": {"r²SCAN+rVV10": 3.3, "HSE06-D3(BJ)": 3.4, "rev-vdW-DF2": 3.6, "RPBE": 3.0, "ωB97M-V": 3.4}, "spread_in_decades": 0.3}, {"celsius": 400, "log10_per_second": {"r²SCAN+rVV10": 4.7, "HSE06-D3(BJ)": 4.8, "rev-vdW-DF2": 5.0, "RPBE": 4.5, "ωB97M-V": 4.8}, "spread_in_decades": 0.3}]}]}, "states": {"about": "All of these are r²SCAN+rVV10's, unless a key names another method. An atom's number is its place in the cell, and a bonded neighbour is any atom within about 1.3 times the sum of the covalent radii, which at a saddle can be a mere contact. Energies count from the surface before the step, with any arriving gas far away. An imaginary wavenumber is from DFT's curvature along a direction that the optimiser's model gave, so its size is a lower limit. A slab's gap and edges are those of the whole thin slab at its k-points, surface states and underside included, so they aren't the material's own. Where a molecule has no bound empty level, its LUMO is a state of its box. The dipole is the whole cell's, and is positive where its positive end is on top.", "in_order": [{"state": "the surface before the step", "is": "a minimum", "lengths_Å": {"N96–Si87": 1.74}, "bonded_neighbours_Å": {"Si87": "N98 1.60, N81 1.70, N96 1.74", "N96": "Si93 1.74, Si87 1.74, Si90 1.74"}, "bader_charges_e": {"Si87": 3.04, "N96": -2.38}, "gap_eV": {"r²SCAN+rVV10": 2.91, "HSE06-D3(BJ)": 3.8}, "band_edges_from_the_vacuum_eV": {"r²SCAN+rVV10": {"highest_filled": -6.19, "lowest_empty": -3.28}, "HSE06-D3(BJ)": {"highest_filled": -6.75, "lowest_empty": -2.95}}, "dipole_e_Å": -1.13}, {"state": "the arriving gas", "is": "a molecule of HfC₁₂H₃₂N₄", "lengths_Å": {"Hf124–N127": 2.04}, "bonded_neighbours_Å": {"Hf124": "N139 2.03, N127 2.04, N163 2.05, N151 2.05", "N127": "C128 1.45, C126 1.45, Hf124 2.04"}, "bader_charges_e": {"Hf124": 2.41, "N127": -1.27}, "homo_lumo_gap_eV": {"r²SCAN+rVV10": 4.32, "HSE06-D3(BJ)": 4.77}}, {"state": "the path's start", "is": "a minimum", "energy_eV": -6.11, "lengths_Å": {"Hf124–N96": 2.17, "N127–Si87": 1.87, "Hf124–N127": 2.25, "N96–Si87": 1.81}, "bonded_neighbours_Å": {"Si87": "N98 1.63, N81 1.72, N96 1.81, N127 1.87", "N96": "Si87 1.81, Si93 1.82, Si90 1.82, Hf124 2.17", "Hf124": "N163 2.03, N96 2.17, N139 2.22, N127 2.25, N151 2.28, H133 2.29, C162 2.69, C126 2.76, C138 2.81", "N127": "C128 1.48, C126 1.50, Si87 1.87, Hf124 2.25"}, "bader_charges_e": {"Si87": 3.17, "N96": -2.31, "Hf124": 2.4, "N127": -1.45, "sum over the atoms from the gas": -0.15}, "gap_eV": {"r²SCAN+rVV10": 2.42, "HSE06-D3(BJ)": 3.31}, "dipole_e_Å": 0.84, "other_bonds_since_the_reactants": "Si90–N139, Si93–N151 and Hf124–H133 formed"}, {"state": "the saddle", "is": "a saddle", "energy_eV": -5.0, "lengths_Å": {"Hf124–N96": 2.17, "N127–Si87": 1.78, "Hf124–N127": 3.17, "N96–Si87": 1.84}, "angles_deg": {"N127–Hf124–N96": 57, "Si87–N96–Hf124": 119, "Hf124–N127–Si87": 83, "N96–Si87–N127": 96}, "imaginary_wavenumber_per_cm": 62, "bonded_neighbours_Å": {"Si87": "N98 1.64, N81 1.77, N127 1.78, N96 1.84", "N96": "Si93 1.83, Si87 1.84, Si90 1.84, Hf124 2.17", "Hf124": "N163 2.01, N96 2.17, N151 2.18, N139 2.21, H144 2.09, C138 2.59, C150 2.76, Si93 2.71", "N127": "C126 1.46, C128 1.46, Si87 1.78"}, "bader_charges_e": {"Si87": 3.17, "N96": -2.27, "Hf124": 2.4, "N127": -1.49, "sum over the atoms from the gas": -0.25}, "gap_eV": {"r²SCAN+rVV10": 2.05, "HSE06-D3(BJ)": 2.94}, "dipole_e_Å": 0.76, "other_bonds_since_the_reactants": "Si90–N139, Si93–N151, Hf124–C138 and Hf124–H144 formed"}, {"state": "the path's end", "is": "a minimum", "energy_eV": -5.98, "lengths_Å": {"Hf124–N96": 2.29, "N127–Si87": 1.7, "Hf124–N127": 4.34, "N96–Si87": 1.81}, "bonded_neighbours_Å": {"Si87": "N127 1.70, N81 1.73, N98 1.75, N96 1.81, Si93 2.49", "N96": "Si93 1.79, Si87 1.81, Si90 1.83, Hf124 2.29", "Hf124": "N103 1.94, N163 2.09, N151 2.23, N139 2.23, N96 2.29, H144 2.12, H157 2.24, C138 2.54, C150 2.67, Si93 2.77, Si90 2.93", "N127": "C128 1.45, C126 1.45, Si87 1.70"}, "bader_charges_e": {"Si87": 3.19, "N96": -2.34, "Hf124": 2.35, "N127": -1.57, "sum over the atoms from the gas": -0.5}, "gap_eV": {"r²SCAN+rVV10": 2.3, "HSE06-D3(BJ)": 3.2}, "dipole_e_Å": 0.06, "other_bonds_since_the_reactants": "Si90–N139, Si93–N98, Si93–N151, N103–Hf124, Hf124–C138, Hf124–H144 and Hf124–H157 formed, and Si93–N103 parted"}]}, "structures": {"about": "Positions in Å of the reacting groups and the atoms that hold them, with the vacuum along +z. The slab is periodic in its plane, so two bonded atoms may be printed a cell apart. The minima and saddles are r²SCAN+rVV10's.", "the path's start": "N81 8.60 5.20 11.57; Si87 7.97 5.97 12.97; Si90 10.57 7.70 12.96; Si93 7.77 9.10 12.99; N96 8.76 7.59 13.18; N98 6.34 6.08 12.98; N103 8.71 10.43 12.98; Hf124 8.85 7.58 15.35; C125 9.77 3.79 16.08; C126 9.71 4.97 15.13; N127 8.36 5.48 14.73; C128 7.24 4.74 15.37; H129 9.31 3.98 17.05; H130 9.29 2.93 15.61; H131 10.82 3.54 16.23; H132 10.31 4.79 14.25; H133 10.27 5.81 15.64; H134 6.31 5.26 15.15; H135 7.17 3.74 14.95; H136 7.40 4.68 16.45; C137 11.60 10.36 16.10; C138 10.64 9.74 15.11; N139 10.87 8.30 14.74; C140 12.12 7.73 15.29; H141 12.61 10.37 15.68; H142 11.63 9.88 17.08; H143 11.30 11.40 16.24; H144 9.61 9.83 15.53; H145 10.58 10.34 14.21; H146 12.98 8.24 14.86; H147 12.17 6.68 15.00; H148 12.15 7.83 16.38; C149 7.13 10.41 16.90; C150 7.03 10.38 15.38; N151 7.18 9.02 14.77; C152 5.98 8.20 15.14; H153 8.12 10.11 17.25; H154 6.39 9.78 17.39; H155 6.97 11.44 17.23; H156 6.06 10.76 15.06; H157 7.79 11.01 14.93; H158 6.02 7.24 14.62; H159 5.09 8.71 14.77; H160 5.93 8.09 16.22; C161 10.33 6.69 18.72; C162 9.52 7.73 17.95; N163 8.33 7.24 17.28; C164 7.30 6.79 18.18; H165 11.24 7.14 19.12; H166 10.62 5.86 18.07; H167 9.76 6.29 19.55; H168 10.20 8.17 17.18; H169 9.28 8.58 18.60; H170 7.03 7.58 18.89; H171 7.62 5.92 18.77; H172 6.41 6.50 17.62", "the saddle": "N81 8.60 5.23 11.62; Si87 8.00 5.98 13.10; Si90 10.59 7.75 12.95; Si93 7.68 9.04 12.90; N96 8.79 7.63 13.28; N98 6.37 6.12 12.97; N103 8.71 10.33 13.02; Hf124 8.91 8.51 15.25; C125 10.48 4.24 15.36; C126 9.57 5.45 15.49; N127 8.30 5.44 14.77; C128 7.38 4.44 15.32; H129 9.98 3.33 15.69; H130 10.81 4.10 14.33; H131 11.37 4.39 15.98; H132 10.15 6.32 15.15; H133 9.34 5.59 16.56; H134 6.41 4.56 14.86; H135 7.74 3.42 15.14; H136 7.29 4.59 16.41; C137 11.97 10.58 15.90; C138 10.97 10.04 14.90; N139 11.02 8.58 14.59; C140 12.10 7.86 15.31; H141 12.98 10.48 15.50; H142 11.92 10.10 16.88; H143 11.76 11.65 16.02; H144 9.95 10.32 15.33; H145 10.96 10.63 14.00; H146 13.07 8.30 15.04; H147 12.10 6.83 14.97; H148 11.96 7.91 16.39; C149 5.89 10.67 16.29; C150 6.91 10.42 15.20; N151 6.91 9.07 14.57; C152 5.83 8.16 15.05; H153 6.02 10.01 17.15; H154 4.89 10.54 15.90; H155 6.00 11.70 16.62; H156 6.85 11.18 14.42; H157 7.93 10.61 15.64; H158 5.95 7.20 14.56; H159 4.87 8.57 14.75; H160 5.89 8.07 16.14; C161 10.14 8.65 19.04; C162 9.09 9.14 18.05; N163 8.53 8.11 17.19; C164 7.74 7.13 17.90; H165 10.56 9.49 19.60; H166 10.95 8.14 18.52; H167 9.71 7.96 19.76; H168 9.55 9.92 17.42; H169 8.28 9.66 18.59; H170 6.99 7.62 18.54; H171 8.36 6.49 18.55; H172 7.22 6.48 17.20", "the path's end": "N81 8.56 5.16 11.59; Si87 8.17 5.92 13.10; Si90 10.61 7.78 13.01; Si93 7.18 8.19 12.93; N96 8.82 7.59 13.33; N98 6.57 6.56 12.84; N103 8.83 10.46 13.18; Hf124 8.89 9.36 14.77; C125 10.26 4.04 15.58; C126 9.24 5.17 15.58; N127 8.20 5.08 14.58; C128 7.12 4.19 14.94; H129 9.78 3.06 15.70; H130 10.82 4.03 14.65; H131 10.96 4.17 16.41; H132 9.77 6.11 15.44; H133 8.75 5.22 16.57; H134 6.43 4.05 14.11; H135 7.49 3.19 15.20; H136 6.56 4.58 15.80; C137 12.51 10.40 15.82; C138 11.31 10.11 14.93; N139 11.01 8.67 14.61; C140 11.72 7.75 15.53; H141 13.43 10.01 15.39; H142 12.39 10.02 16.83; H143 12.60 11.49 15.88; H144 10.47 10.53 15.55; H145 11.35 10.70 14.03; H146 12.80 7.91 15.44; H147 11.52 6.73 15.25; H148 11.41 7.92 16.57; C149 5.26 10.64 15.71; C150 6.40 10.35 14.76; N151 6.72 8.91 14.51; C152 6.07 7.96 15.44; H153 5.52 10.42 16.75; H154 4.36 10.09 15.44; H155 5.04 11.71 15.65; H156 6.29 10.85 13.80; H157 7.28 10.85 15.22; H158 6.59 7.00 15.38; H159 5.03 7.80 15.17; H160 6.15 8.33 16.46; C161 9.64 11.25 18.54; C162 8.45 10.86 17.66; N163 8.67 9.70 16.82; C164 8.76 8.46 17.56; H165 9.41 12.15 19.12; H166 10.52 11.45 17.92; H167 9.90 10.46 19.24; H168 8.20 11.71 17.02; H169 7.57 10.69 18.31; H170 7.86 8.28 18.18; H171 9.63 8.39 18.23; H172 8.83 7.61 16.87"}, "notes_on_the_results": {"doubts": ["By the path's end, Si93–N103 parted too. The equation doesn't show that, and the energies include it."]}, "run_times": ["search for the step's paths with the learned potential PET-MAD and D3(BJ) (172 atoms): 32,894 s on 16 vCPUs (AMD EPYC).", "first guesses at the step's saddles with the learned potential PET-MAD and D3(BJ) (172 atoms): 1,268 s on 16 vCPUs (AMD EPYC).", "searches for saddles and their ends with a learned potential, and not DFT, 3 runs (172 atoms): 24 to 867 s each on one shared H100.", "turning groups about their bonds, with no energies: 5 s on 4 vCPUs (AMD EPYC).", "relaxations with a learned potential, and not DFT, 2 runs (172 atoms): 81 to 109 s each on one shared H100.", "checks of the proposed structures with the learned potential PET-MAD and D3(BJ), 2 runs (172 atoms): 67 to 1,558 s each on 8 vCPUs (AMD EPYC, Intel Xeon).", "r²SCAN+rVV10 relaxation in our DFT code, with the learned potential PET-MAD choosing the steps, 13 runs (123 to 172 atoms): 62 to 243 s each on 16 vCPUs (AMD EPYC, AMD EPYC 9755, Intel Xeon).", "r²SCAN+rVV10 single point in our DFT code, with a search for lower electronic states, 16 runs (123 to 172 atoms): 75 to 339 s each on 16 vCPUs (AMD EPYC, AMD EPYC 9755, Intel Xeon Platinum 8488C).", "r²SCAN+rVV10 relaxation of a molecule in our DFT code, with the learned potential PET-MAD choosing the steps (49 atoms): 59 s on 16 vCPUs (AMD EPYC).", "r²SCAN+rVV10 single point of a molecule in our DFT code, with a search for lower electronic states (49 atoms): 69 s on 16 vCPUs (AMD EPYC).", "r²SCAN+rVV10 search for saddles and their ends in our DFT code, with the learned potential PET-MAD choosing the steps (172 atoms): 1,349 s on 16 vCPUs (AMD EPYC).", "search for the lowest product with the learned potential PET-MAD and D3(BJ) (172 atoms): 1,398 s on 16 vCPUs (AMD EPYC).", "relaxations with the learned potential PET-MAD and D3(BJ) (172 atoms): 206 s on 16 vCPUs (Intel Xeon).", "rev-vdW-DF2 single point in our DFT code, with a search for lower electronic states, 2 runs (123 to 172 atoms): 51 to 153 s each on 16 vCPUs (AMD EPYC, AMD EPYC 9755).", "RPBE single point in our DFT code, with a search for lower electronic states, 2 runs (123 to 172 atoms): 41 to 63 s each on 16 vCPUs (AMD EPYC, AMD EPYC 9755).", "HSE06-D3(BJ) single point in our DFT code, with a search for lower electronic states (172 atoms): 15 s on one H100.", "ωB97M-V single point in our DFT code, with a search for lower electronic states (172 atoms): 29 s on one H100.", "rev-vdW-DF2 single point of a molecule in our DFT code, with a search for lower electronic states (49 atoms): 48 s on 16 vCPUs (AMD EPYC).", "RPBE single point of a molecule in our DFT code, with a search for lower electronic states (49 atoms): 21 s on 16 vCPUs (AMD EPYC).", "HSE06-D3(BJ) single point of a molecule in our DFT code, with a search for lower electronic states (49 atoms): 12 s on one H200.", "ωB97M-V single point of a molecule in our DFT code, with a search for lower electronic states (49 atoms): 19 s on one H200.", "HSE06-D3(BJ) single point in our DFT code, with a search for lower electronic states (123 atoms): 13 s on one H200.", "ωB97M-V single point in our DFT code, with a search for lower electronic states (123 atoms): 30 s on one H200.", "rev-vdW-DF2 single points on 3 structures in our DFT code, with a search for lower electronic states (172 atoms): 215 s on 16 vCPUs (AMD EPYC).", "RPBE single points on 3 structures in our DFT code, with a search for lower electronic states (172 atoms): 136 s on 16 vCPUs (Intel Xeon).", "HSE06-D3(BJ) single points on 3 structures in our DFT code, with a search for lower electronic states (172 atoms): 39 s on one H200.", "ωB97M-V single points on 3 structures in our DFT code, with a search for lower electronic states (172 atoms): 86 s on one H200.", "r²SCAN+rVV10 force constants by finite differences in our DFT code, 5 runs (49 to 172 atoms): 304 to 1,293 s each on 16 vCPUs (AMD EPYC, Intel Xeon)."]}